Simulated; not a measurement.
{"material": "amorphous SiO₂/largely crystalline HfO₂ with an oxide layer of 50% Ag and 50% Sr, at 10.9×10¹⁴ cations/cm²", "family": "thinner and thicker dipole layers between amorphous silica and largely crystalline hafnia", "design": {"dopant": "Ag", "codopant": "Sr", "share": 50, "cations": 12}, "added_cations_1e14_per_cm2": {"Ag": 5.44, "Sr": 5.44}, "method": "Learned potentials made this structure. NEP89 quenched the two films, and PET-MAD relaxed them, and then, with every mass set to 25 u, melted the middle of the stack at 5000 K, held it at 3200 K for 4.5 ps, cooled it to 1400 K in 9 ps and then to 100 K, and relaxed it. r²SCAN at 500 eV (PAW, Γ point, dipole correction) then relaxed it for up to 12 steps, towards 0.12 eV/Å. Atoms tagged 0 stayed where the potentials put them, and those tagged 2 moved as one body. The undoped stacks' and crystalline oxides' values were calculated beforehand in the DFT code, with the same PAW files. A threshold shift is the vacuum step of a blank, which is the same stack with a layer of HfO₂, less this stack's. The blank's layer has as many cations as this one. What HSE06 adds to the blank is taken from a blank with eight. No cell was tested for whether bonds still join the silica to the hafnia.", "check_against_measurements": "At this dose the method failed its check. With La, Al and Y, mean shifts from the blank were 0.37 V off, where predicting no shift gives 0.29, though the three came out in the measured order. From the stack with no layer, which wasn't the check's zero, they were 0.20 V off. The measured values were interpolated or scaled from other doses, and the other elements and quantities are unchecked at this one. No measured shift was compared for Ag. Measured with Sr alone, in other stacks: the most negative of five caps of unknown dose (Kirsch et al., Applied Physics Letters, 2008), whose shifts were 0.25 to 0.6 V in size (Sivasubramani et al., VLSI Symposium 2007).", "limits": "There is no silicon channel, gate metal or fixed charge, and the layer was put at the interface by hand. The potentials have no explicit long-range electrostatics. PET-MAD's energies favour large dipoles more than r²SCAN's do, so it probably exaggerates differences between layers. The slab's free faces can set its gap. The melt's height is fixed by an assumed volume for each oxide, which the added thickness mostly repeats.", "note": "This is one small glass. Its step scatters from glass to glass by 0.6 to 1.2 V, depending on the layer, so only the mean of many is a prediction. A state's shares are as the DFT code divides it among the atoms, and another division would give other shares.", "zero_of_the_shifts": "The blank only adds HfO₂ to HfO₂, which should shift nothing, yet its vacuum step lies 0.41 ± 0.05 V from that of the stack with no layer, for an unknown cause. So the zero of these shifts is unsure by about that much, and those from the blank were mostly more negative than the measured ones.", "threshold_shift_of_all_cells_V": {"mean": -1.502, "standard_error": 0.084, "cells": 121, "mean_from_the_stack_with_no_layer": -1.075}, "r2SCAN": {"vacuum_step_hafnia_less_silica_eV": 0.579, "slab_gap_eV": 2.248, "highest_filled_state_shares": {"O": 0.54, "Si": 0.01, "Hf": 0.01, "Ag": 0.42, "Sr": 0.02}, "lowest_empty_state_shares": {"O": 0.47, "Si": 0.09, "Hf": 0.0, "Ag": 0.38, "Sr": 0.06}, "threshold_shift_V": -2.424, "largest_force_left_eV_per_angstrom": 0.101, "dopants": {"Ag": {"effective_coordination_number": 3.29, "oxygen_bond_angstrom": 2.313, "share_of_its_oxygens_on_Si": 0.72, "share_of_its_oxygens_on_Hf": 0.33}, "Sr": {"effective_coordination_number": 4.63, "oxygen_bond_angstrom": 2.504, "share_of_its_oxygens_on_Si": 0.64, "share_of_its_oxygens_on_Hf": 0.5}}, "Si_O_Si_bridges": 40, "oxygens_on_one_Si": 16, "O_O_bonds": 0}, "structure_from_the_learned_potentials": {"cell_angstrom": [10.5, 10.5, 30.0], "elements": "O O Si O O O O Si Si O O Si O O O Si O O Si Si Si O O Si O O O Si O O Si Si O O O O O Si Si O O O Si Si O O Si O O Si O O O O O O O O O Si O Si Si O O O O Si Si O O Si O Hf O Hf O Hf Hf O O Hf Hf O O O O Hf O O O O O O O Hf O Hf O Hf O Hf O O Hf O O Hf O O O Hf O Hf O O O O O Hf O O O Hf O O O O Hf Hf O Hf Hf Hf O O O Hf O O O O O Hf Ag O O O Ag O Ag Sr Sr Ag Sr Sr O Ag O Ag O Sr O Sr O", "tags": "011101000101001110010010000011001100010010101110111010100001101011110111112211121121222211222112111112122111222222221111121112121221121222211222111111111111111111111", "positions_angstrom": [[2.293, 9.936, 7.435], [7.787, 0.529, 10.368], [2.325, 5.491, 12.718], [2.961, 5.238, 11.206], [10.026, 10.475, 7.64], [9.017, 4.898, 11.504], [7.614, 9.796, 6.332], [3.198, 8.731, 6.841], [0.568, 2.601, 8.908], [2.553, 4.296, 13.752], [9.346, 1.275, 5.543], [3.864, 1.372, 11.44], [1.461, 1.271, 8.916], [9.196, 4.045, 5.675], [9.285, 3.934, 14.084], [4.722, 4.441, 17.064], [9.57, 8.304, 16.926], [6.15, 9.936, 8.487], [1.002, 10.329, 8.335], [8.402, 3.886, 12.76], [3.392, 6.002, 7.717], [3.493, 7.612, 7.994], [7.671, 7.265, 15.195], [0.441, 7.893, 6.04], [5.853, 1.203, 6.525], [0.282, 7.858, 7.682], [1.754, 5.787, 7.784], [6.083, 5.442, 6.982], [4.717, 5.701, 16.095], [3.801, 2.828, 10.692], [0.398, 6.431, 8.492], [9.341, 2.633, 6.464], [6.921, 4.497, 13.026], [2.119, 0.828, 14.83], [2.081, 8.043, 5.769], [0.166, 2.857, 7.366], [4.703, 9.292, 6.359], [3.053, 4.118, 10.02], [6.062, 10.117, 6.871], [10.09, 9.16, 5.459], [4.686, 0.466, 15.562], [6.029, 2.026, 8.986], [3.273, 8.327, 12.64], [9.2, 10.286, 6.235], [0.954, 9.46, 9.71], [1.521, 3.731, 9.578], [1.217, 10.096, 11.177], [9.614, 5.577, 7.897], [1.788, 8.852, 12.073], [3.628, 0.446, 14.365], [9.762, 2.311, 9.839], [6.267, 6.156, 8.426], [4.603, 8.137, 11.767], [4.55, 5.86, 6.516], [4.111, 1.408, 13.06], [10.116, 6.56, 5.529], [7.469, 5.895, 6.209], [5.995, 3.833, 6.986], [8.076, 2.392, 7.444], [6.287, 0.581, 9.692], [2.413, 0.679, 11.271], [9.087, 5.544, 6.32], [9.072, 1.368, 10.972], [3.85, 4.76, 8.687], [9.132, 7.449, 12.077], [0.74, 5.806, 12.549], [6.111, 3.546, 16.987], [10.036, 6.24, 11.57], [6.465, 2.39, 7.468], [10.259, 0.335, 11.585], [0.216, 6.474, 10.077], [8.137, 8.549, 16.12], [6.442, 4.574, 20.831], [8.282, 0.786, 20.39], [4.726, 0.468, 22.531], [8.218, 1.73, 24.11], [1.105, 7.328, 18.828], [1.161, 6.026, 20.447], [2.948, 3.295, 19.211], [6.464, 2.881, 24.539], [2.934, 1.834, 20.652], [6.48, 8.591, 19.211], [9.964, 4.316, 23.008], [9.997, 1.889, 20.438], [4.725, 5.718, 22.526], [9.97, 0.439, 24.484], [1.214, 0.473, 22.527], [4.72, 6.977, 24.107], [1.314, 4.673, 18.962], [9.936, 7.147, 20.675], [9.973, 8.131, 24.537], [8.221, 8.446, 22.724], [4.722, 8.445, 22.719], [6.429, 9.828, 20.862], [3.235, 3.733, 17.074], [4.718, 1.73, 24.11], [6.527, 1.845, 20.632], [4.712, 6.061, 20.403], [8.228, 9.951, 18.929], [6.528, 3.322, 19.205], [4.745, 2.212, 18.926], [1.215, 1.731, 24.109], [2.731, 8.297, 17.024], [1.214, 3.197, 22.718], [1.217, 6.981, 24.104], [2.973, 9.826, 20.816], [1.312, 2.123, 18.698], [9.998, 3.425, 18.901], [6.474, 0.44, 24.482], [4.717, 3.192, 22.715], [2.967, 5.688, 24.469], [9.97, 9.568, 23.011], [8.213, 5.723, 22.527], [2.966, 4.311, 23.005], [8.215, 3.196, 22.72], [1.209, 5.721, 22.524], [10.213, 3.93, 16.948], [3.075, 4.567, 20.849], [4.761, 7.455, 18.812], [9.9, 8.556, 19.124], [6.807, 8.83, 17.089], [2.968, 8.128, 24.535], [1.174, 9.877, 18.846], [4.711, 0.723, 20.405], [8.182, 4.682, 18.825], [6.468, 5.688, 24.483], [9.947, 4.594, 20.771], [6.468, 8.13, 24.541], [2.942, 8.58, 19.04], [6.473, 9.563, 23.013], [8.226, 0.473, 22.529], [1.201, 0.716, 20.366], [8.213, 5.985, 20.412], [6.466, 4.315, 23.01], [8.156, 2.16, 18.657], [9.965, 2.882, 24.537], [2.968, 0.439, 24.478], [8.219, 6.978, 24.111], [2.966, 2.88, 24.535], [2.948, 7.107, 20.548], [9.982, 9.84, 20.847], [1.22, 8.448, 22.713], [9.964, 5.689, 24.479], [2.971, 9.564, 23.01], [0.934, 9.316, 16.018], [3.656, 9.344, 13.864], [8.164, 7.393, 18.94], [2.97, 6.872, 13.344], [5.288, 7.252, 9.985], [4.784, 4.782, 18.747], [7.644, 5.355, 9.828], [0.849, 2.943, 14.985], [8.116, 4.954, 16.172], [4.831, 4.012, 13.687], [4.78, 8.115, 15.991], [6.883, 6.969, 12.903], [8.271, 9.93, 15.25], [2.585, 0.845, 17.173], [5.086, 0.499, 10.782], [9.374, 9.197, 13.51], [6.438, 7.107, 20.702], [6.716, 0.84, 16.772], [4.726, 9.966, 18.808], [1.734, 5.945, 16.898], [8.492, 2.36, 12.112]]}, "structure_after_r2SCAN": {"cell_angstrom": [10.5, 10.5, 30.0], "elements": "O O Si O O O O Si Si O O Si O O O Si O O Si Si Si O O Si O O O Si O O Si Si O O O O O Si Si O O O Si Si O O Si O O Si O O O O O O O O O Si O Si Si O O O O Si Si O O Si O Hf O Hf O Hf Hf O O Hf Hf O O O O Hf O O O O O O O Hf O Hf O Hf O Hf O O Hf O O Hf O O O Hf O Hf O O O O O Hf O O O Hf O O O O Hf Hf O Hf Hf Hf O O O Hf O O O O O Hf Ag O O O Ag O Ag Sr Sr Ag Sr Sr O Ag O Ag O Sr O Sr O", "tags": "011101000101001110010010000011001100010010101110111010100001101011110111112211121121222211222112111112122111222222221111121112121221121222211222111111111111111111111", "positions_angstrom": [[2.293, 9.936, 7.435], [7.796, 0.488, 10.319], [2.312, 5.552, 12.671], [2.932, 5.284, 11.154], [10.026, 10.475, 7.64], [9.131, 4.808, 11.371], [7.614, 9.796, 6.332], [3.198, 8.731, 6.841], [0.568, 2.601, 8.908], [2.547, 4.347, 13.67], [9.346, 1.275, 5.543], [3.875, 1.405, 11.374], [1.461, 1.271, 8.916], [9.196, 4.045, 5.675], [9.313, 3.907, 13.951], [4.896, 4.584, 16.638], [9.736, 8.524, 16.559], [6.15, 9.936, 8.487], [1.002, 10.329, 8.335], [8.43, 3.876, 12.638], [3.392, 6.002, 7.717], [3.493, 7.612, 7.994], [7.862, 7.422, 14.897], [0.441, 7.893, 6.04], [5.853, 1.203, 6.525], [0.282, 7.858, 7.682], [1.754, 5.787, 7.784], [6.083, 5.442, 6.982], [5.099, 5.778, 15.582], [3.802, 2.848, 10.618], [0.398, 6.431, 8.492], [9.341, 2.633, 6.464], [6.97, 4.552, 12.823], [2.13, 0.841, 14.565], [2.081, 8.043, 5.769], [0.166, 2.857, 7.366], [4.703, 9.292, 6.359], [3.032, 4.139, 10.006], [6.062, 10.117, 6.871], [10.09, 9.16, 5.459], [4.718, 0.573, 15.401], [6.029, 2.026, 8.986], [3.25, 8.372, 12.552], [9.2, 10.286, 6.235], [0.973, 9.456, 9.696], [1.505, 3.74, 9.568], [1.221, 10.131, 11.151], [9.614, 5.577, 7.897], [1.738, 8.892, 12.072], [3.668, 0.513, 14.207], [9.74, 2.31, 9.79], [6.267, 6.156, 8.426], [4.503, 8.151, 11.592], [4.55, 5.86, 6.516], [4.163, 1.527, 12.962], [10.116, 6.56, 5.529], [7.469, 5.895, 6.209], [5.995, 3.833, 6.986], [8.076, 2.392, 7.444], [6.291, 0.578, 9.682], [2.434, 0.691, 11.235], [9.087, 5.544, 6.32], [9.056, 1.362, 10.921], [3.85, 4.76, 8.687], [9.041, 7.381, 11.912], [0.727, 5.894, 12.538], [6.239, 3.613, 16.588], [10.032, 6.209, 11.509], [6.465, 2.39, 7.468], [10.269, 0.374, 11.514], [0.274, 6.484, 10.062], [8.283, 8.739, 15.784], [6.543, 4.773, 20.413], [8.405, 0.982, 19.981], [4.846, 0.666, 22.106], [8.338, 1.928, 23.685], [1.198, 7.522, 18.451], [1.273, 6.224, 20.046], [3.049, 3.497, 18.788], [6.584, 3.079, 24.114], [3.031, 2.041, 20.228], [6.604, 8.781, 18.822], [10.085, 4.514, 22.582], [10.126, 2.088, 20.04], [4.846, 5.916, 22.1], [10.092, 0.638, 24.059], [1.335, 0.672, 22.101], [4.84, 7.176, 23.682], [1.446, 4.876, 18.566], [10.037, 7.342, 20.284], [10.094, 8.329, 24.112], [8.342, 8.644, 22.298], [4.843, 8.643, 22.293], [6.552, 10.034, 20.441], [3.375, 3.967, 16.645], [4.839, 1.928, 23.685], [6.643, 2.039, 20.22], [4.843, 6.238, 19.982], [8.345, 10.147, 18.518], [6.646, 3.496, 18.809], [4.845, 2.402, 18.527], [1.336, 1.929, 23.684], [2.817, 8.409, 16.654], [1.335, 3.396, 22.292], [1.338, 7.179, 23.678], [3.089, 10.024, 20.382], [1.418, 2.325, 18.247], [10.11, 3.627, 18.552], [6.595, 0.638, 24.056], [4.838, 3.39, 22.29], [3.088, 5.886, 24.044], [10.091, 9.766, 22.585], [8.334, 5.922, 22.101], [3.087, 4.509, 22.58], [8.336, 3.395, 22.294], [1.33, 5.919, 22.098], [10.313, 4.222, 16.627], [3.23, 4.757, 20.413], [4.89, 7.635, 18.386], [10.012, 8.752, 18.744], [6.94, 9.019, 16.715], [3.089, 8.326, 24.11], [1.289, 10.069, 18.42], [4.818, 0.915, 19.995], [8.275, 4.861, 18.435], [6.589, 5.886, 24.058], [10.067, 4.793, 20.351], [6.589, 8.328, 24.115], [3.034, 8.73, 18.646], [6.594, 9.762, 22.588], [8.346, 0.671, 22.103], [1.32, 0.912, 19.94], [8.318, 6.186, 20.003], [6.587, 4.513, 22.584], [8.296, 2.346, 18.254], [10.086, 3.08, 24.112], [3.089, 0.637, 24.052], [8.34, 7.176, 23.686], [3.088, 3.078, 24.11], [3.072, 7.287, 20.135], [10.102, 10.046, 20.426], [1.341, 8.646, 22.288], [10.085, 5.888, 24.054], [3.092, 9.762, 22.585], [1.006, 9.68, 15.703], [3.77, 9.431, 13.672], [8.285, 7.575, 18.516], [2.964, 6.934, 13.287], [5.262, 7.228, 9.926], [4.967, 4.98, 18.288], [7.601, 5.311, 9.849], [0.932, 2.955, 14.923], [8.186, 5.128, 15.893], [4.865, 4.102, 13.628], [4.906, 8.21, 15.768], [6.812, 7.004, 12.804], [8.387, 10.108, 14.891], [3.046, 0.918, 17.048], [5.078, 0.494, 10.742], [9.541, 9.13, 13.296], [6.557, 7.309, 20.296], [6.896, 1.019, 16.4], [4.856, 10.151, 18.395], [1.656, 6.156, 16.486], [8.421, 2.34, 12.024]]}, "run_times": ["melt and quench of 2 cells with the learned potential PET-MAD, 64 runs (165 atoms): 2,866 to 7,043 s each on 4 vCPUs (AMD EPYC, Intel Xeon).", "r²SCAN relaxation, 124 runs (165 atoms): 115 to 1,288 s each on 16 vCPUs (AMD EPYC, Intel Xeon).", "HSE06 single point, 4 runs (165 atoms): 513 to 999 s each on 16 vCPUs (AMD EPYC, Intel Xeon)."]}